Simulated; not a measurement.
{"formula": "Cs2MnSe3", "space_group": "Cmcm", "property": "magnetocrystalline anisotropy and orbital moments", "method": {"name": "r²SCAN with spin–orbit coupling, in the projected form, by second variation", "program": "dft", "known_error": "Our tests hardly cover such a crystal, and so don't give its error. r²SCAN has no unique form for spins that can tilt. On 60 random magnets with small cells, in the DFT code but with older PAW data and coarser k-meshes, the spin–orbit part in its multicollinear form, which we trust less, differed from the projected form's by a median of 21%, and had the other sign for 6. In the projected form, second variation came within 10% of self-consistent runs for 56 of the 58 of those that had both."}, "notes": ["The anisotropy is for 0 K, and includes the dipolar energy. We haven't tested the orbital moments against measurements.", "An element's sites are numbered as they come in the structure.", "The remaining notes are on the crystal's structure and ground state.", "r²SCAN+rVV10 can give a metal moments that are too large, or that the real one lacks, and can choose the wrong order."], "caution": "Some of these results are doubtful; see the notes after them.", "structure": {"cell": {"a": 12.859, "b": 9.388, "c": 6.582}, "sites": [["Cs", "8g", 0.1506, 0.16, 0.25], ["Mn", "4c", 0, 0.5705, 0.25], ["Se", "4c", 0, 0.8241, 0.25], ["Se", "8e", 0.3706, 0, 0]], "relaxed_in": "r²SCAN+rVV10", "starting_structure": "a calculated one from the Alexandria database"}, "values": {"anisotropy_constant_MJ_per_m3": 0.2, "anisotropy_energy_meV_per_magnetic_atom": 0.24, "easy_axis": "b", "hard_axis": "a", "direction_is_clear_of_the_known_error": null, "spin_magnetisation_T": 0.18, "orbital_moments_μB": {"spins along b": {"Mn": 0.011, "Se1": 0.01, "Se2": 0.023}, "spins along c": {"Mn": 0.055, "Se1": 0.05, "Se2": 0.017}}}, "ground_state": {"method": "r²SCAN+rVV10", "program": "dft", "energy_above_hull_meV_per_atom": 66, "magnetic_order": "ferromagnetic", "kind_of_order_is_decided_in_this_method": false}, "notes_on_the_results": {"notes": ["These values may be far off, even in sign, since it is an insulator whose Mn has 4 of one spin's d orbitals, and none of the other's, over 80% full.", "Spin–orbit coupling is added to the collinear state by second variation. In r²SCAN the spin moments within atomic spheres are Mn 3.21, Se1 −0.05, Se2 −0.14 μB. Without spin–orbit coupling, and on a rough k-mesh, the gap is about 0.2 eV, though the ground state's bands touch or overlap between its points.", "The easiest direction comes out as b. Spins along c cost 0.245 meV per magnetic atom more, and along a, the hardest, 1.644. The barrier between the first two is K = 0.197 MJ/m³, to within about 0.067 from the k-points and their smearing. In our tests on insulators semilocal functionals have missed by as much as this K, so which direction is easiest is in some doubt.", "In meV per magnetic atom, the energy along c less that along b is made of +0.271 from spin–orbit coupling in second variation and −0.026 from the dipolar fields between the atoms (without a sample's shape). Half the change in each element's spin–orbit energy is Cs +0.057, Mn +0.539, Se −0.271. That splits what two elements cause together equally between them, and would add up to the first part if second order were exact.", "Orbital moments are means over a site's atoms, projected on orthogonalised (Löwdin) atomic orbitals, in second variation, and positive where parallel to the atom's spin.", "The anisotropy field 2|K|/M would be 2.82 T and the hardness 2.83, but no field, magnetic hardness or energy product is given as a value where μ₀M is under 0.2 T.", "The dipolar part is summed over the spin density of the run without spin–orbit coupling. It leaves out each atom's field on itself, taking an atom to be all the points that lie nearest to it.", "In its projected form, r²SCAN sees the spin density only along the direction that is being tested, so a tilt of the spins away from that direction has no exchange field.", "The finest k-mesh has 2,430 points, with a smearing of 0.1 eV. The directions are compared by their free energies at that smearing. Summing the second variation by tetrahedra, which have no smearing but converge more slowly with the k-mesh, would make the whole energy along c less that along b +0.079 meV per magnetic atom, in place of +0.245. The PAW data and the cutoff, of 528 eV, are the defaults of the DFT code.", "The remaining notes are on the crystal's structure and ground state.", "The magnetic order is undecided, since the lowest states are too close to rank with confidence.", "The ground state's bands, in r²SCAN+rVV10, touch or overlap only slightly, and that functional can close a real gap."]}, "run_times": {"this_property": ["r²SCAN single point (12 atoms, 90 k-points, spin-polarised): 18 s on 8 vCPUs (Intel Xeon).", "NumPy and SciPy, dipolar sum over the spin density: 7 s on 8 vCPUs (Intel Xeon).", "r²SCAN single point with force-theorem magnetic anisotropy, continued from the converged state, 2 runs (12 atoms, 90 k-points, spin-polarised): 2.6 min (720-point k-mesh for the non-self-consistent bands) and 6.4 min (2,430-point k-mesh for the non-self-consistent bands) on 8 vCPUs (Intel Xeon).", "Together these used 76 vCPU-minutes."]}}